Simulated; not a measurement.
{"formula": "Mg2Ta2Ir3", "space_group": "R-3m", "property": "orbital make-up of the electronic states", "method": {"name": "r²SCAN, with Löwdin's projections of the states", "program": "our DFT code", "known_error": "In our tests on 61 crystals, our DFT code and VASP agreed within 0.05 eV on a centre and 1 point on a share nine times in ten, but another choice of orbitals often changes a share by 10 to 60% of itself, and typically moves a centre by 0.1 eV, or by 0.3 for an early metal's d and 0.7 for a metal's p."}, "notes": ["Our DFT code projects the states on free atoms' orbitals, made orthogonal by Löwdin's method, and our own script averages over energy, so counts and shares are approximate.", "A shell's centre is the mean energy of the middle 80% of its filled states, over all its element's atoms, and its marks are the means around their 10% and 90% points. Its count includes its share of the bonds, so a formally empty shell has one too.", "Energies are from the Fermi level, and states are counted down to −12 eV, or −17 for Ta 5d. A shell may have gaps between its marks, so its centre is a mean and needn't be a level. Weight in a distant band can pull a mark far out, and the centre too.", "Densities of states are of both spins, and are converged to about 5%, except beside narrow peaks and in dips. Those at the Fermi level are averaged over about 0.1 eV, so beside a steep edge they take in its tail.", "These states are calculated without spin–orbit coupling, which would split Ir 5d and Ta 5d."], "caution": "Some of these results are doubtful; see the notes after them.", "values": {"filled_shells": {"Ta 5d": {"electrons_per_atom": 3.9, "centre_eV": -3.52, "lower_mark_eV": -5.9, "upper_mark_eV": -0.8}, "Ir 5d": {"electrons_per_atom": 8.1, "centre_eV": -3.49, "lower_mark_eV": -5.5, "upper_mark_eV": -1.6}}, "states_at_the_fermi_level_per_eV_per_atom": 0.31, "mean_states_per_eV_per_atom_in_ranges_from_the_fermi_level": {"−1.5 to 0 eV": 0.46, "−0.3 to 0 eV": 0.36, "0 to 0.3 eV": 0.31, "0 to 1.5 eV": 0.45}, "shares_at_the_fermi_level_percent": {"Ta 5d": 32, "Ir 5d": 26, "the rest": 42}, "states_at_the_fermi_level_per_eV_per_atom_of_its_element": {"Ta 5d": 0.35, "Ir 5d": 0.19}}, "structure": {"cell": {"a": 4.435, "c": 21.696}, "sites": [["Mg", "6c", 0, 0, 0.1323], ["Ta", "6c", 0, 0, 0.3829], ["Ir", "3a", 0, 0, 0], ["Ir", "6c", 0, 0, 0.2616]], "relaxed_in": "r²SCAN", "starting_structure": "a calculated one from the Alexandria database"}, "ground_state": {"method": "r²SCAN", "program": "our DFT code", "energy_above_hull_meV_per_atom": 50, "magnetic_order": "none"}, "notes_on_the_results": {"notes": ["Within 1.5 eV of the Fermi level the density of states, per eV and atom and averaged over about 0.1 eV, is highest (0.74) at +1.35 eV. Within 1.5 eV of the Fermi level it is lowest (0.25) at +1.00 eV.", "The rest of the states lies in shells that aren't named, such as most elements' outer s, or in no orbital, as between the atoms. At the Fermi level it is so large that the named shells are a poor description. Most metals' empty p shells aren't projected on, so their neighbours' counts and shares take in part of that weight."]}, "run_times": {"this_property": ["Our DFT code, r²SCAN single point with density of states (7 atoms, 9×9×9 k-mesh, 17×17×17 k-mesh for the density of states): 21 s on 16 vCPUs (AMD EPYC)."]}}